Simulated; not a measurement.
{"formula": "Fe2Sb", "space_group": "P4/nmm", "property": "plasma frequency and Fermi velocity", "method": {"name": "r²SCAN", "program": "The DFT code and BoltzTraP2 26.3.1", "known_error": "In our tests on 28 metals, its plasma frequencies missed the measured ones by 13% in the median and were mostly too high, most of all in the magnets Fe and FeSn, at 1.7 and 2.6 times the measured."}, "notes": ["BoltzTraP2 interpolated the bands from 676 irreducible k-points. The sums over the Fermi surface are at 300 K, without spin–orbit coupling. The plasma frequency is Drude's, unscreened. All electrons are taken to have one mean free path λ, which isn't calculated. Correlations that make electrons heavier are left out.", "These are the figures of the magnetic order that is given, and can change much with that order.", "The remaining notes are on the crystal's structure and ground state.", "r²SCAN puts the magnetic metals Cr, Fe and Co too low in energy beside many of their compounds, so one that has been made can seem unstable, most of all where that element is among its competing phases.", "r²SCAN can give a metal moments that are too large, or that the real one lacks, and can choose the wrong order."], "values": {"plasma_frequency_eV": 4.15, "rms_fermi_velocity_1e5_m_per_s": 5.27, "resistivity_times_mean_free_path_1e-16_ohm_m2": 16.1, "lowest_plasma_frequency_eV": 1.81, "highest_plasma_frequency_eV": 4.92, "resistivity_times_mean_free_path_along_best_axis_1e-16_ohm_m2": 11.8, "resistivity_times_mean_free_path_along_worst_axis_1e-16_ohm_m2": 59.5}, "structure": {"origin_choice": 2, "cell": {"a": 4.025, "c": 6.038}, "sites": [["Fe", "2a", 0.75, 0.25, 0], ["Fe", "2c", 0.25, 0.25, 0.2398], ["Sb", "2c", 0.25, 0.25, 0.7025]], "relaxed_in": "r²SCAN", "starting_structure": "a guess, made by putting other elements into a known structure and scaling its cell"}, "ground_state": {"method": "r²SCAN", "program": "dft", "energy_above_hull_meV_per_atom": 42, "magnetic_order": "antiferromagnetic"}, "notes_on_the_results": {"notes": ["The plasma frequency is 4.92 eV in the ab plane and 1.81 along c, with a root mean square of 4.15. On their own k-mesh, these sums have 0.39 states per eV and atom at the Fermi level.", "The resistivity times λ is 11.8 × 10⁻¹⁶ Ω m² in the ab plane and 59.5 along c, with a harmonic mean of 16.1."]}, "run_times": {"this_property": ["r²SCAN single point with band energies, 8 runs (12 atoms, 432 k-points, spin-polarised): from 17 s (bands at 50 k-points) to 55 s (bands at 320 k-points) on 16 vCPUs (AMD EPYC), summing to 4.7 min.", "BoltzTraP2, band interpolation and Boltzmann transport, 4 runs (12 atoms, 12 bands): from 5 s (50 irreducible k-points) to 8 s (676 irreducible k-points) on 4 vCPUs (Intel Xeon), summing to 26 s.", "Together these used 77 vCPU-minutes."]}}